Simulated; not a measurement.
{"subject": "Diffusion of Ta along the coincidence interface of Cu(111) with Ti(0001)", "series": ["Solutes and the host's own atoms diffusing along the coincidence interface of Cu(111) with Ti(0001), in which the moving element changes", "Diffusion of Ta along interfaces of Cu (fcc), in which the liner or cap changes"], "method": "Plane-wave PAW r²SCAN, at a cutoff of 450 eV, with no spin–orbit coupling, zero-point energy, tunnelling or entropy. The periodic cell has 120 sites and one defect, 8.8 Å from its images. Its size is fixed, as are the atoms at its second interface, 14.7 Å away through the Cu and 9.2 Å on the other side. The perfect crystal's cell has 108 sites, and meshes that are about as dense. A learned potential proposed the defect's forms and the hops between them, some of several atoms at once, from 4.5 Å into the Cu, where heights are negative, to 1.0 Å beyond the interface. The guest wasn't tried on the sites of the Ti or inside that, where it may lie lower. An optimiser of ours then relaxed on r²SCAN's forces the forms that might be lowest, and the forms and saddles of the lowest routes, aiming at 0.03 eV/Å, on 6 k-points and with a Gaussian smearing of 0.25 eV. Hops in which atoms pass from site to site in a ring round the cell were left out. Each relaxed hop was traced from end to end, in steps that move no atom by more than about 1 Å, so a short one may have no points but its ends and its top. No frequencies were calculated. Each energy is a single point on 35 k-points, with a search for lower electronic states, extrapolated from a smearing of 0.15 eV. There the program solves a few k-points and interpolates to the rest, and the search's trials take a coarser mesh. The other methods are such single points on r²SCAN's deciding structures, on 35 k-points, scaled to their own volume of Cu: PBEsol (360 eV, lengths × 0.9964) and RPBE (360 eV, lengths × 1.0269). Lengths, charges and moments are r²SCAN's. A route is a chain of hops that carries Ta on without end, at least partly along the named direction, and its migration barrier is its highest point over that defect's lowest form. A guest and its vacancy or extra atom travel together, within about half the cell's width, so routes on which they part are left out. Each activation energy counts from the lowest state in its own cell, so where the interface binds the mover it can have a higher one than the crystal and still carry more. An activation energy adds the cost of forming that defect from the lowest state of Ta in the same cell, with the host's atoms taken from or given to the perfect crystal.", "known_errors": "In random cases without a gap, a second search, twice as hard and on another potential, changed the easiest direction's value by 0.03 eV on average (2% of the mean value), and by over 0.1 eV in 4 of 32, and the other direction's by 0.02 eV on average (1% of the mean value), and by over 0.1 eV in 3 of 32. In tests, mostly of metals' grain boundaries, a new search in a cell of about twice the area changed the easiest direction's value by 0.15 eV on average (8% of the mean value), and by over 0.1 eV in 7 of 12, and the other direction's by 0.13 eV on average (6% of the mean value), and by over 0.1 eV in 3 of 11. One ordered boundary or interface at 0 K isn't a real one, which is more disordered and has many routes.", "lab_check": "This sort missed its lab check, of activation energies along wires' interfaces. Differences between liners or caps were off by 0.39 eV, or 128% of their measured size. Real liners and caps are often amorphous, and ours are crystals.", "clean_interface": {"method": "r²SCAN", "surface_cells_of_wire_and_partner": [4, 3], "angle_between_their_shortest_lattice_vectors_deg": 30.0, "wire_strain_percent": 0, "partner_principal_strains_percent": [-0.6, -0.6], "wire_thickness_A": 14.7, "partner_thickness_A": 9.2, "wire_atoms_in_a_full_layer": 12, "wire_atoms_added_at_the_interface": 0, "wires_outer_layers": [{"atoms": 12, "spacing_from_the_partners_first_layer_A": 2.27}], "pairs_across_the_interface": {"Cu-Ti": {"shortest_A": 2.49, "within_3.5_A": {"pairs_per_nm2": 54.2, "mean_A": 2.88}}}, "work_of_separation_J_m2": 3.37, "work_of_parting_one_layer_within_the_wire_J_m2": 2.93, "found_by": "learned potentials' searches over translations and the number of the wire's atoms, with the lowest forms relaxed in r²SCAN. The orientation and termination were chosen, and the interface was kept sharp."}, "doubts": ["Some of these results are doubtful; see the notes after them."], "in_the_perfect_crystal": [{"defect": "Ta on a site", "searched": {"PET-MAD": {"starts": 5, "forms": 1}, "r²SCAN": {"forms": 1}}, "forms": [{"form": "A", "Ta": {"neighbours_A": {"Cu": [2.59, 2.59, 2.59, 2.59, 2.59, 2.59, 2.59, 2.59, 2.59, 2.59, 2.59, 2.59]}, "next_atom_beyond_those_A": 3.57, "Voronoi_volume_A3": 12.3, "from_the_nearest_Cu_site_A": 0.0, "Bader_charge_e": 1.18, "moment_muB": 0.0}, "over_the_lowest_form_eV": {"r²SCAN": 0.0}}], "lowest_form_over_the_lowest_state_of_Ta_here_eV": {"r²SCAN": 0.0, "PBEsol": 0.0, "RPBE": 0.0}}, {"defect": "Ta in place of Cu, with one Cu vacancy", "searched": {"PET-MAD": {"starts": 20, "forms": 6, "paths": 8}, "r²SCAN": {"forms": 6, "paths": 2}}, "forms": [{"form": "A", "Ta": {"neighbours_A": {"Cu": [2.59, 2.59, 2.59, 2.59, 2.59, 2.59, 2.59, 2.59, 2.6, 2.6, 2.6, 2.6]}, "next_atom_beyond_those_A": 3.57, "Voronoi_volume_A3": 12.3, "from_the_nearest_Cu_site_A": 0.01, "Bader_charge_e": 1.18, "moment_muB": 0.0}, "emptiest_Cu_site_before_it_was_emptied": {"neighbours_A": {"Cu": [2.53, 2.53, 2.53, 2.53, 2.53, 2.53, 2.53, 2.53, 2.53, 2.53, 2.53, 2.53]}, "next_atom_beyond_those_A": 3.58, "Voronoi_volume_A3": 11.4}, "nearest_atom_to_that_site_now_A": 2.48, "Ta_to_that_A": 6.68, "over_the_lowest_form_eV": {"r²SCAN": 0.0}}, {"form": "B", "Ta": {"neighbours_A": {"Cu": [2.55, 2.55, 2.55, 2.55, 2.58, 2.58, 2.64, 2.64, 2.64, 2.64, 2.67]}, "next_atom_beyond_those_A": 3.39, "Voronoi_volume_A3": 13.5, "from_the_nearest_Cu_site_A": 0.16, "Bader_charge_e": 1.19, "moment_muB": 0.0}, "emptiest_Cu_site_before_it_was_emptied": {"neighbours_A": {"Cu": [2.53, 2.53, 2.53, 2.53, 2.53, 2.53, 2.53, 2.53, 2.53, 2.53, 2.53, 2.53]}, "next_atom_beyond_those_A": 3.58, "Voronoi_volume_A3": 11.4}, "nearest_atom_to_that_site_now_A": 2.36, "Ta_to_that_A": 2.36, "over_the_lowest_form_eV": {"r²SCAN": 0.01}}, {"form": "C", "Ta": {"neighbours_A": {"Cu": [2.58, 2.58, 2.58, 2.58, 2.59, 2.59, 2.6, 2.6, 2.6, 2.6, 2.61, 2.62]}, "next_atom_beyond_those_A": 3.55, "Voronoi_volume_A3": 12.3, "from_the_nearest_Cu_site_A": 0.03, "Bader_charge_e": 1.18, "moment_muB": 0.0}, "emptiest_Cu_site_before_it_was_emptied": {"neighbours_A": {"Cu": [2.53, 2.53, 2.53, 2.53, 2.53, 2.53, 2.53, 2.53, 2.53, 2.53, 2.53, 2.53]}, "next_atom_beyond_those_A": 3.58, "Voronoi_volume_A3": 11.4}, "nearest_atom_to_that_site_now_A": 2.41, "Ta_to_that_A": 5.03, "over_the_lowest_form_eV": {"r²SCAN": 0.02}}, {"form": "D", "Ta": {"neighbours_A": {"Cu": [2.58, 2.58, 2.58, 2.59, 2.59, 2.59, 2.59, 2.59, 2.59, 2.59, 2.59, 2.59]}, "next_atom_beyond_those_A": 3.57, "Voronoi_volume_A3": 12.2, "from_the_nearest_Cu_site_A": 0.0, "Bader_charge_e": 1.17, "moment_muB": 0.0}, "emptiest_Cu_site_before_it_was_emptied": {"neighbours_A": {"Cu": [2.53, 2.53, 2.53, 2.53, 2.53, 2.53, 2.53, 2.53, 2.53, 2.53, 2.53, 2.53]}, "next_atom_beyond_those_A": 3.58, "Voronoi_volume_A3": 11.4}, "nearest_atom_to_that_site_now_A": 2.48, "Ta_to_that_A": 3.58, "over_the_lowest_form_eV": {"r²SCAN": 0.06}}], "lowest_form_over_the_lowest_state_of_Ta_here_eV": {"r²SCAN": 1.12, "PBEsol": 1.22, "RPBE": 0.97}, "main_hops": [{"hop": 1, "between_forms": ["B", "B"], "atoms_that_move_A": [["Ta", 2.2]], "Ta_at_the_top": {"neighbours_A": {"Cu": [2.45, 2.45, 2.45, 2.45, 2.75, 2.75, 2.75, 2.75]}, "next_atom_beyond_those_A": 3.27, "Voronoi_volume_A3": 15.1, "Bader_charge_e": 1.21, "moment_muB": 0.0}, "top_over_its_two_ends_eV": {"r²SCAN": [0.76, 0.76]}, "top_over_the_lowest_form_eV": {"r²SCAN": 0.77}}], "lowest_route_in_any_direction": {"hops_in_a_repeat": 5, "repeat_A": 2.53, "highest_hop": 1, "migration_barrier_eV": {"r²SCAN": 0.77, "PBEsol": 0.75, "RPBE": 0.79}}}, {"defect": "Ta as an interstitial, or on a site beside an interstitial Cu atom", "not_calculated": "The learned potential put this defect's forms, and any routes that it found, over 1 eV above another's."}], "at_the_interface": [{"defect": "Ta on a site", "searched": {"PET-MAD": {"starts": 20, "forms": 4}, "r²SCAN": {"forms": 3}}, "forms": [{"form": "A", "Ta": {"height_A": -1.05, "neighbours_A": {"Cu": [2.54, 2.61, 2.61, 2.61, 2.62, 2.62, 2.62, 2.66, 2.68], "Ti": [2.6, 3.07, 3.09]}, "next_atom_beyond_those_A": 3.57, "Voronoi_volume_A3": 13.7, "from_the_nearest_Cu_site_A": 0.15, "moment_muB": 0.0}, "over_the_lowest_form_eV": {"r²SCAN": 0.0}}, {"form": "B", "Ta": {"height_A": -1.13, "neighbours_A": {"Cu": [2.5, 2.5, 2.51, 2.63, 2.63, 2.63, 2.66, 2.66, 2.67], "Ti": [2.84, 2.84, 2.84]}, "next_atom_beyond_those_A": 3.57, "Voronoi_volume_A3": 13.2, "from_the_nearest_Cu_site_A": 0.06, "moment_muB": 0.0}, "over_the_lowest_form_eV": {"r²SCAN": 0.1}}], "lowest_form_over_the_lowest_state_of_Ta_here_eV": {"r²SCAN": 0.0, "PBEsol": 0.0, "RPBE": 0.0}}, {"defect": "Ta in place of Cu, with one Cu vacancy", "searched": {"PET-MAD": {"starts": 96, "forms": 43, "paths": 235}, "r²SCAN": {"forms": 14, "paths": 18, "further_tops_looked_at": 10}}, "forms": [{"form": "A", "Ta": {"height_A": -1.06, "neighbours_A": {"Cu": [2.56, 2.56, 2.58, 2.58, 2.58, 2.63, 2.73, 2.75], "Ti": [2.74, 2.75]}, "next_atom_beyond_those_A": 3.05, "Voronoi_volume_A3": 14.1, "from_the_nearest_Cu_site_A": 0.43, "moment_muB": 0.0}, "emptiest_Cu_site_before_it_was_emptied": {"height_A": -1.15, "neighbours_A": {"Cu": [2.42, 2.5, 2.53, 2.53, 2.54, 2.54, 2.54, 2.58, 2.64], "Ti": [2.49]}, "next_atom_beyond_those_A": 3.13, "Voronoi_volume_A3": 12.5}, "nearest_atom_to_that_site_now_A": 1.72, "Ta_to_that_A": 2.0, "host_atoms_well_off_their_sites": 1, "over_the_lowest_form_eV": {"r²SCAN": 0.0}}, {"form": "B", "Ta": {"height_A": -1.03, "neighbours_A": {"Cu": [2.57, 2.58, 2.59, 2.59, 2.6, 2.64, 2.66, 2.69, 2.72], "Ti": [2.66, 2.83]}, "next_atom_beyond_those_A": 3.21, "Voronoi_volume_A3": 13.7, "from_the_nearest_Cu_site_A": 0.39, "moment_muB": 0.01}, "emptiest_Cu_site_before_it_was_emptied": {"height_A": -1.15, "neighbours_A": {"Cu": [2.42, 2.5, 2.53, 2.53, 2.54, 2.54, 2.54, 2.58, 2.64], "Ti": [2.49]}, "next_atom_beyond_those_A": 3.13, "Voronoi_volume_A3": 12.5}, "nearest_atom_to_that_site_now_A": 1.69, "Ta_to_that_A": 3.95, "host_atoms_well_off_their_sites": 1, "over_the_lowest_form_eV": {"r²SCAN": 0.09}}, {"form": "C", "Ta": {"height_A": -3.12, "neighbours_A": {"Cu": [2.57, 2.57, 2.58, 2.59, 2.6, 2.6, 2.6, 2.61, 2.61, 2.61, 2.66, 2.69]}, "next_atom_beyond_those_A": 3.44, "Voronoi_volume_A3": 12.5, "from_the_nearest_Cu_site_A": 0.29, "moment_muB": 0.0}, "emptiest_Cu_site_before_it_was_emptied": {"height_A": -1.15, "neighbours_A": {"Cu": [2.42, 2.5, 2.53, 2.53, 2.54, 2.54, 2.54, 2.58, 2.64], "Ti": [2.49]}, "next_atom_beyond_those_A": 3.13, "Voronoi_volume_A3": 12.5}, "nearest_atom_to_that_site_now_A": 1.73, "Ta_to_that_A": 4.0, "host_atoms_well_off_their_sites": 1, "over_the_lowest_form_eV": {"r²SCAN": 0.49}}, {"form": "D", "Ta": {"height_A": -2.72, "neighbours_A": {"Cu": [2.55, 2.58, 2.59, 2.62, 2.62, 2.64, 2.72, 2.73, 2.74, 2.82, 2.83, 2.84, 2.87, 2.9]}, "next_atom_beyond_those_A": 3.62, "Voronoi_volume_A3": 13.4, "from_the_nearest_Cu_site_A": 0.53, "moment_muB": 0.0}, "emptiest_Cu_site_before_it_was_emptied": {"height_A": -1.08, "neighbours_A": {"Cu": [2.42, 2.42, 2.42, 2.59, 2.59, 2.59, 2.64, 2.64, 2.64], "Ti": [2.75, 2.75, 2.75]}, "next_atom_beyond_those_A": 3.63, "Voronoi_volume_A3": 12.3}, "nearest_atom_to_that_site_now_A": 1.39, "Ta_to_that_A": 4.04, "host_atoms_well_off_their_sites": 3, "over_the_lowest_form_eV": {"r²SCAN": 0.55}}, {"form": "E", "Ta": {"height_A": -1.21, "neighbours_A": {"Cu": [2.51, 2.6, 2.6, 2.61, 2.62, 2.62, 2.62, 2.66], "Ti": [2.69]}, "next_atom_beyond_those_A": 3.1, "Voronoi_volume_A3": 14.8, "from_the_nearest_Cu_site_A": 0.1, "moment_muB": 0.0}, "emptiest_Cu_site_before_it_was_emptied": {"height_A": -3.23, "neighbours_A": {"Cu": [2.5, 2.51, 2.52, 2.52, 2.52, 2.53, 2.54, 2.54, 2.54, 2.55, 2.58, 2.59]}, "next_atom_beyond_those_A": 3.49, "Voronoi_volume_A3": 11.5}, "nearest_atom_to_that_site_now_A": 2.4, "Ta_to_that_A": 2.42, "over_the_lowest_form_eV": {"r²SCAN": 0.76}}, {"form": "F", "Ta": {"height_A": -3.19, "neighbours_A": {"Cu": [2.54, 2.56, 2.56, 2.57, 2.59, 2.59, 2.61, 2.63, 2.65, 2.66, 2.67]}, "next_atom_beyond_those_A": 3.42, "Voronoi_volume_A3": 13.6, "from_the_nearest_Cu_site_A": 0.22, "moment_muB": 0.0}, "emptiest_Cu_site_before_it_was_emptied": {"height_A": -3.23, "neighbours_A": {"Cu": [2.5, 2.51, 2.52, 2.52, 2.52, 2.53, 2.54, 2.54, 2.54, 2.55, 2.58, 2.59]}, "next_atom_beyond_those_A": 3.49, "Voronoi_volume_A3": 11.5}, "nearest_atom_to_that_site_now_A": 2.3, "Ta_to_that_A": 2.3, "over_the_lowest_form_eV": {"r²SCAN": 1.02}}], "main_hops": [{"hop": 1, "between_forms": ["D", "E"], "atoms_that_move_A": [["Ta", 2.07], ["Cu", 1.93], ["Cu", 1.38], ["Cu", 1.11], ["Cu", 0.86], ["Cu", 0.83]], "Ta_at_the_top": {"height_A": -1.87, "neighbours_A": {"Cu": [2.47, 2.48, 2.49, 2.52, 2.67, 2.68, 2.86, 2.88, 2.94, 2.99], "Ti": [2.83]}, "next_atom_beyond_those_A": 3.5, "Voronoi_volume_A3": 14.9, "moment_muB": 0.39}, "top_over_its_two_ends_eV": {"r²SCAN": [0.48, 0.28]}, "top_over_the_lowest_form_eV": {"r²SCAN": 1.04}}, {"hop": 2, "between_forms": ["one that isn't listed", "one that isn't listed"], "atoms_that_move_A": [["Cu", 2.42]], "Cu_at_the_top": {"height_A": -2.14, "neighbours_A": {"Cu": [2.31, 2.34, 2.4, 2.58, 2.64, 2.89], "Ta": [2.5], "Ti": [2.8]}, "next_atom_beyond_those_A": 2.91, "Voronoi_volume_A3": 14.1, "moment_muB": -0.0}, "top_over_the_lowest_form_eV": {"r²SCAN": 1.07}}, {"hop": 3, "between_forms": ["one that isn't listed", "one that isn't listed"], "atoms_that_move_A": [["Cu", 2.74], ["Cu", 2.11]], "Cu_at_the_top": {"height_A": -1.15, "neighbours_A": {"Cu": [2.29, 2.46, 2.47, 2.48, 2.67], "Ta": [2.49], "Ti": [2.51, 2.83]}, "next_atom_beyond_those_A": 3.02, "Voronoi_volume_A3": 13.6, "moment_muB": 0.0}, "top_over_the_lowest_form_eV": {"r²SCAN": 1.07}}, {"hop": 4, "between_forms": ["C", "one that isn't listed"], "atoms_that_move_A": [["Cu", 2.44], ["Cu", 2.32]], "Cu_at_the_top": {"height_A": -1.05, "neighbours_A": {"Cu": [2.34, 2.36, 2.4, 2.4, 2.56, 2.75], "Ti": [2.51, 2.73, 2.91]}, "next_atom_beyond_those_A": 3.23, "Voronoi_volume_A3": 13.2, "moment_muB": -0.0}, "top_over_the_lowest_form_eV": {"r²SCAN": 1.11}}, {"hop": 5, "between_forms": ["C", "F"], "atoms_that_move_A": [["Cu", 2.09]], "Cu_at_the_top": {"height_A": -1.89, "neighbours_A": {"Cu": [2.35, 2.36, 2.38, 2.4, 2.59, 2.62, 2.88, 2.9], "Ti": [2.73]}, "next_atom_beyond_those_A": 3.11, "Voronoi_volume_A3": 14.0, "moment_muB": 0.01}, "top_over_its_two_ends_eV": {"r²SCAN": [0.68, 0.15]}, "top_over_the_lowest_form_eV": {"r²SCAN": 1.17}}], "lowest_route_along_[-101]": {"highest_hop": 5, "migration_barrier_eV": {"r²SCAN": 1.17, "PBEsol": 1.13, "RPBE": 1.02}}, "lowest_route_along_[1-21]": {"highest_hop": 5, "migration_barrier_eV": {"r²SCAN": 1.17, "PBEsol": 1.13, "RPBE": 1.02}}}, {"defect": "Ta as an interstitial, or on a site beside an interstitial Cu atom", "searched": {"PET-MAD": {"starts": 118, "forms": 40, "paths": 377}, "r²SCAN": {"forms": 7, "paths": 3, "further_tops_looked_at": 11}}, "forms": [{"form": "A", "Ta": {"height_A": -0.85, "neighbours_A": {"Cu": [2.58, 2.59, 2.59, 2.61, 2.64, 2.68, 2.76, 2.78, 2.82], "Ti": [2.67, 2.92, 3.15]}, "next_atom_beyond_those_A": 3.34, "Voronoi_volume_A3": 14.4, "from_the_nearest_Cu_site_A": 0.45, "moment_muB": 0.01}, "Cu_atom_farthest_off_a_site": {"height_A": 0.45, "neighbours_A": {"Cu": [2.29, 2.32, 2.48], "Ti": [2.3, 2.31, 2.35, 2.71]}, "next_atom_beyond_those_A": 2.96, "Voronoi_volume_A3": 12.4, "from_the_nearest_Cu_site_A": 2.04}, "Ta_to_that_A": 4.46, "host_atoms_well_off_their_sites": 2, "over_the_lowest_form_eV": {"r²SCAN": 0.0}}, {"form": "B", "Ta": {"height_A": -1.04, "neighbours_A": {"Cu": [2.54, 2.55, 2.58, 2.62, 2.66, 2.68, 2.69, 2.7, 2.71, 2.85], "Ti": [2.82, 2.85, 2.93]}, "next_atom_beyond_those_A": 3.66, "Voronoi_volume_A3": 13.6, "from_the_nearest_Cu_site_A": 0.23, "moment_muB": 0.01}, "Cu_atom_farthest_off_a_site": {"height_A": 0.31, "neighbours_A": {"Cu": [2.29, 2.29, 2.41], "Ti": [2.29, 2.33, 2.37]}, "next_atom_beyond_those_A": 2.85, "Voronoi_volume_A3": 12.3, "from_the_nearest_Cu_site_A": 1.99}, "Ta_to_that_A": 2.85, "host_atoms_well_off_their_sites": 1, "over_the_lowest_form_eV": {"r²SCAN": 0.1}}, {"form": "C", "Ta": {"height_A": 1.14, "neighbours_A": {"Ti": [2.29, 2.38, 2.38]}, "next_atom_beyond_those_A": 2.65, "Voronoi_volume_A3": 14.2, "from_the_nearest_Cu_site_A": 2.47, "moment_muB": -0.03}, "host_atoms_well_off_their_sites": 3, "over_the_lowest_form_eV": {"r²SCAN": 0.97}}, {"form": "D", "Ta": {"height_A": 1.05, "neighbours_A": {"Ti": [2.28, 2.39, 2.4]}, "next_atom_beyond_those_A": 2.7, "Voronoi_volume_A3": 14.2, "from_the_nearest_Cu_site_A": 2.39, "moment_muB": 0.05}, "host_atoms_well_off_their_sites": 1, "over_the_lowest_form_eV": {"r²SCAN": 1.15}}], "main_hops": [{"hop": 1, "between_forms": ["C", "D"], "atoms_that_move_A": [["Ta", 2.78], ["Ti", 1.73], ["Ti", 1.51], ["Ti", 1.29], ["Ti", 0.94]], "Ta_at_the_top": {"height_A": 1.16, "neighbours_A": {"Ti": [2.3, 2.34, 2.55, 2.71, 2.75], "Cu": [2.68, 2.85]}, "next_atom_beyond_those_A": 2.96, "Voronoi_volume_A3": 14.6, "moment_muB": 0.04}, "top_over_its_two_ends_eV": {"r²SCAN": [0.47, 0.29]}, "top_over_the_lowest_form_eV": {"r²SCAN": 1.44}}], "lowest_route_along_[-101]": {"hops_in_a_repeat": 3, "repeat_A": {"[-101]": 2.53, "[1-21]": 4.38}, "highest_hop": 1, "migration_barrier_eV": {"r²SCAN": 1.44, "PBEsol": 1.32, "RPBE": 1.34}}, "lowest_route_along_[1-21]": {"hops_in_a_repeat": 3, "repeat_A": {"[-101]": 2.53, "[1-21]": 4.38}, "highest_hop": 1, "migration_barrier_eV": {"r²SCAN": 1.44, "PBEsol": 1.32, "RPBE": 1.34}}}], "result": {"in the perfect crystal": {"carried_in_r²SCAN_by": "Ta in place of Cu, with one Cu vacancy", "activation_energy_eV": {"r²SCAN": 1.89, "PBEsol": 1.97, "RPBE": 1.76}}, "along [-101]": {"carried_in_r²SCAN_by": "Ta in place of Cu, with one Cu vacancy", "activation_energy_eV": {"r²SCAN": 1.62, "PBEsol": 1.64, "RPBE": 1.5}}, "along [1-21]": {"carried_in_r²SCAN_by": "Ta in place of Cu, with one Cu vacancy", "activation_energy_eV": {"r²SCAN": 1.62, "PBEsol": 1.64, "RPBE": 1.5}}, "segregation_energy_eV_negative_if_bound": {"r²SCAN": -0.41, "PBEsol": -0.39, "RPBE": -0.4}, "easiest_top_over_the_lowest_state_in_the_perfect_crystal_eV": {"r²SCAN": 1.21, "PBEsol": 1.25, "RPBE": 1.1}, "easiest_direction_less_the_perfect_crystal_eV": {"r²SCAN": -0.27, "PBEsol": -0.33, "RPBE": -0.26}, "agreement": "The methods agree on the sign. In r²SCAN, PBEsol and RPBE the activation energy is lower along the interface. They span 0.07 eV, or 21% of the largest.", "with_the_segregation_energy_counted": {"about": "That difference plus the segregation energy is the change in the activation energy of the flux of Ta, while it's dilute and in equilibrium with the perfect crystal. A strongly bound one soon fills its sites, and then gains less.", "easiest_direction_less_the_perfect_crystal_eV": {"r²SCAN": -0.68, "PBEsol": -0.72, "RPBE": -0.66}, "agreement": "The methods agree on the sign. In r²SCAN, PBEsol and RPBE that flux has a lower activation energy along the interface. They span 0.06 eV, or 8% of the largest."}, "log10_rates": {"about": "The common logarithm of (kT/h) exp(−E/kT), per second, with that activation energy as E. The prefactor is assumed, and entropies and correlation are left out, so it may be off by a few powers of ten.", "at_100_C": {"easiest direction": {"r²SCAN": -9.0, "PBEsol": -9.3, "RPBE": -7.4, "spread": 1.9}, "perfect crystal": {"r²SCAN": -12.6, "PBEsol": -13.7, "RPBE": -10.9, "spread": 2.8}}, "at_400_C": {"easiest direction": {"r²SCAN": 1.0, "PBEsol": 0.9, "RPBE": 1.9, "spread": 1.0}, "perfect crystal": {"r²SCAN": -1.0, "PBEsol": -1.6, "RPBE": -0.0, "spread": 1.6}}}}, "structures": {"of": "Ta in place of Cu, with one Cu vacancy, at the interface, relaxed in r²SCAN", "cell_A": [[7.5846, 4.379, 0.0], [-7.5846, 4.379, 0.0], [0.0, 0.0, 23.9018]], "interface_at_z_A": 11.95, "symbols": "Ti Ti Ti Ti Ti Ti Ti Ti Ti Cu Cu Cu Cu Cu Cu Cu Cu Cu Cu Cu Cu Ti Ti Ti Ti Ti Ti Ti Ti Ti Ti Ti Ti Ti Ti Ti Ti Ti Ti Ti Ti Ti Ti Ti Ti Ti Ti Ti Cu Cu Cu Cu Cu Cu Cu Cu Cu Cu Cu Cu Cu Cu Cu Cu Cu Cu Cu Cu Cu Cu Cu Cu Cu Cu Cu Cu Cu Cu Cu Cu Cu Cu Cu Cu Cu Cu Cu Cu Cu Cu Cu Cu Cu Cu Cu Cu Cu Cu Cu Cu Cu Cu Cu Cu Cu Cu Cu Cu Cu Cu Cu Cu Cu Cu Cu Cu Cu Cu Ta", "lowest_form_A": [[1.73, 2.94, 19.98], [-0.8, 1.48, 19.98], [1.73, 0.02, 19.99], [-0.8, 7.32, 19.98], [-3.32, 5.86, 19.98], [-0.8, 4.4, 19.99], [4.26, 7.32, 19.98], [1.73, 5.86, 19.98], [4.26, 4.4, 19.99], [0.47, 2.21, 22.22], [1.73, 0.02, 22.43], [4.26, 0.02, 22.22], [3.0, 2.22, 22.22], [-2.05, 6.59, 22.22], [-0.8, 4.4, 22.43], [1.73, 4.4, 22.22], [0.47, 6.6, 22.22], [3.0, 6.59, 22.22], [4.26, 4.4, 22.43], [6.78, 4.4, 22.22], [5.52, 6.6, 22.22], [2.61, 1.31, 13.26], [0.19, -0.08, 13.23], [0.21, 2.7, 12.38], [1.7, 2.88, 15.27], [-0.7, 1.49, 15.26], [1.8, -0.09, 15.5], [2.6, 1.46, 17.75], [0.06, -0.0, 17.75], [0.07, 2.92, 17.7], [0.14, 5.68, 13.09], [-2.34, 4.23, 13.09], [-2.43, 7.26, 13.07], [-0.78, 7.22, 15.34], [-3.22, 5.8, 15.33], [-0.7, 4.25, 15.26], [0.06, 5.82, 17.74], [-2.44, 4.38, 17.74], [-2.46, 7.3, 17.77], [5.16, 5.76, 13.12], [2.66, 4.31, 13.12], [2.61, 7.3, 13.08], [4.27, 7.26, 15.34], [1.8, 5.84, 15.34], [4.34, 4.28, 15.35], [5.12, 5.82, 17.74], [2.6, 4.37, 17.74], [2.6, 7.28, 17.78], [1.71, 1.55, 0.48], [0.46, 3.71, 0.5], [-2.1, 3.71, 0.49], [-0.82, 1.54, 0.45], [2.96, 0.85, 2.54], [1.69, 3.03, 2.56], [-0.84, 3.03, 2.55], [0.42, 0.85, 2.54], [4.2, 0.16, 4.61], [2.93, 2.34, 4.62], [0.4, 2.35, 4.62], [1.67, 0.16, 4.6], [-2.13, 3.84, 6.67], [-0.9, 1.67, 6.67], [1.64, 1.66, 6.68], [0.39, 3.84, 6.73], [-0.88, 3.14, 8.8], [0.31, 0.98, 8.7], [2.91, 1.0, 8.71], [1.6, 3.11, 8.88], [4.11, 0.34, 10.86], [2.93, 2.6, 10.97], [-0.82, 5.93, 0.48], [-2.06, 8.09, 0.49], [-4.63, 8.09, 0.49], [-3.35, 5.92, 0.45], [0.43, 5.22, 2.54], [-0.84, 7.41, 2.55], [-3.37, 7.41, 2.54], [-2.1, 5.22, 2.54], [1.66, 4.53, 4.62], [0.4, 6.72, 4.61], [-2.12, 6.73, 4.6], [-0.85, 4.53, 4.62], [-4.69, 8.2, 6.69], [-3.39, 6.04, 6.66], [-0.88, 6.04, 6.67], [-2.15, 8.23, 6.68], [-3.44, 7.54, 8.75], [-2.15, 5.32, 8.71], [0.36, 5.36, 8.75], [-0.88, 7.57, 8.73], [-2.12, 6.82, 10.69], [-0.92, 4.68, 10.85], [1.53, 4.69, 10.86], [0.36, 6.91, 10.87], [4.24, 5.93, 0.48], [2.99, 8.09, 0.49], [0.43, 8.1, 0.49], [1.71, 5.91, 0.45], [5.48, 5.22, 2.54], [4.21, 7.41, 2.55], [1.69, 7.41, 2.54], [2.95, 5.22, 2.54], [6.72, 4.54, 4.61], [5.45, 6.72, 4.61], [2.93, 6.72, 4.61], [4.19, 4.53, 4.62], [0.38, 8.23, 6.65], [1.65, 6.03, 6.66], [4.16, 6.03, 6.68], [2.92, 8.23, 6.66], [1.63, 7.54, 8.7], [2.87, 5.3, 8.73], [5.39, 5.36, 8.77], [4.16, 7.56, 8.72], [2.91, 6.79, 10.7], [4.14, 4.68, 10.89], [6.56, 4.74, 10.92], [5.4, 6.95, 10.86], [1.56, 0.41, 10.89]], "top_of_the_easiest_route_A": [[1.73, 2.94, 19.98], [-0.8, 1.48, 19.98], [1.73, 0.02, 19.99], [-0.8, 7.32, 19.98], [-3.32, 5.86, 19.98], [-0.8, 4.4, 19.99], [4.26, 7.32, 19.98], [1.73, 5.86, 19.98], [4.26, 4.4, 19.99], [0.47, 2.21, 22.22], [1.73, 0.02, 22.43], [4.26, 0.02, 22.22], [3.0, 2.22, 22.22], [-2.05, 6.59, 22.22], [-0.8, 4.4, 22.43], [1.73, 4.4, 22.22], [0.47, 6.6, 22.22], [3.0, 6.59, 22.22], [4.26, 4.4, 22.43], [6.78, 4.4, 22.22], [5.52, 6.6, 22.22], [2.61, 1.37, 13.12], [0.12, -0.07, 13.11], [0.11, 2.89, 13.15], [1.76, 2.88, 15.36], [-0.72, 1.44, 15.36], [1.8, -0.1, 15.35], [2.59, 1.44, 17.74], [0.08, -0.01, 17.74], [0.06, 2.92, 17.77], [0.19, 5.7, 13.19], [-2.38, 4.23, 13.2], [-2.33, 7.09, 12.64], [-0.8, 7.24, 15.26], [-3.24, 5.82, 15.27], [-0.72, 4.3, 15.42], [0.08, 5.83, 17.75], [-2.45, 4.37, 17.75], [-2.46, 7.29, 17.71], [5.2, 5.65, 13.12], [2.72, 4.24, 13.09], [2.65, 7.27, 13.09], [4.29, 7.19, 15.35], [1.86, 5.78, 15.35], [4.38, 4.2, 15.27], [5.11, 5.81, 17.74], [2.63, 4.37, 17.74], [2.59, 7.31, 17.77], [1.71, 1.55, 0.48], [0.46, 3.72, 0.5], [-2.1, 3.72, 0.49], [-0.82, 1.54, 0.44], [2.94, 0.85, 2.53], [1.69, 3.04, 2.56], [-0.84, 3.04, 2.54], [0.42, 0.85, 2.53], [4.17, 0.17, 4.6], [2.93, 2.35, 4.61], [0.41, 2.35, 4.61], [1.66, 0.16, 4.6], [-2.19, 3.86, 6.65], [-0.88, 1.67, 6.67], [1.66, 1.67, 6.68], [0.39, 3.88, 6.67], [0.39, 0.97, 8.72], [2.97, 0.97, 8.79], [1.66, 3.14, 8.74], [0.45, 2.25, 10.82], [1.58, 0.12, 10.89], [3.99, 0.12, 10.99], [2.99, 2.44, 10.83], [-0.82, 5.93, 0.48], [-2.06, 8.09, 0.49], [-4.63, 8.1, 0.48], [-3.35, 5.91, 0.45], [0.42, 5.23, 2.54], [-0.85, 7.41, 2.55], [-3.37, 7.41, 2.54], [-2.11, 5.23, 2.54], [1.67, 4.55, 4.59], [0.39, 6.72, 4.62], [-2.13, 6.72, 4.63], [-0.87, 4.54, 4.62], [-4.68, 8.23, 6.63], [-3.4, 6.03, 6.7], [-0.92, 6.02, 6.75], [-2.15, 8.24, 6.63], [-3.44, 7.58, 8.65], [-2.17, 6.19, 10.06], [0.34, 5.46, 8.82], [-0.89, 7.63, 8.68], [-0.9, 4.51, 11.13], [1.5, 4.54, 10.87], [0.2, 6.84, 10.9], [4.24, 5.93, 0.48], [2.99, 8.09, 0.49], [0.42, 8.1, 0.49], [1.7, 5.92, 0.44], [5.48, 5.23, 2.52], [4.21, 7.42, 2.56], [1.68, 7.41, 2.54], [2.95, 5.23, 2.52], [6.72, 4.54, 4.58], [5.46, 6.72, 4.6], [2.92, 6.73, 4.61], [4.19, 4.55, 4.58], [0.38, 8.23, 6.64], [1.62, 6.05, 6.68], [4.16, 6.05, 6.66], [2.89, 8.24, 6.68], [1.61, 7.57, 8.73], [2.85, 5.3, 8.7], [5.38, 5.36, 8.74], [4.08, 7.53, 8.75], [2.78, 6.63, 10.73], [4.12, 4.56, 10.83], [6.54, 4.6, 10.83], [5.29, 6.83, 10.89], [-0.95, 3.29, 8.83]]}, "notes_on_the_results": {"doubts": ["For Ta as an interstitial, or on a site beside an interstitial Cu atom, at the interface: in this narrow cell its displaced atoms can form a row that closes on its own image, which is no lone defect. Such forms were set aside, with the hops whose proposed paths pass them, though one such form lies 0.50 eV lower in r²SCAN, at the relaxations' settings. ", "For Ta as an interstitial, or on a site beside an interstitial Cu atom, at the interface: the host can rebuild around it into a structure that is 0.48 eV lower in r²SCAN, at the relaxations' settings. That was set aside, so its forms here are only metastable, and a route through rebuilt ones might have a lower top.", "For Ta as an interstitial, or on a site beside an interstitial Cu atom, at the interface: its highest hop along [-101] moves 5 atoms at once, by 8.2 Å in all, in a cell only 8.8 Å wide, so its barrier may depend on that width.", "For Ta as an interstitial, or on a site beside an interstitial Cu atom, at the interface: its highest hop along [1-21] moves 5 atoms at once, by 8.2 Å in all, in a cell only 8.8 Å wide, so its barrier may depend on that width."]}, "run_times": ["search for forms and paths on the learned potential PET-MAD, 30 runs (107 to 121 atoms): 2 to 4,444 s each on 8 vCPUs (AMD EPYC, Intel Xeon).", "search for forms and paths on the learned potential PET-MAD, 3 runs (119 to 121 atoms): 1,586 to 3,013 s each on 16 vCPUs (AMD EPYC).", "force constants on the learned potential PET-MAD, from which DFT's optimiser starts, 32 runs (119 to 121 atoms): 37 to 165 s each on 8 vCPUs (AMD EPYC, Intel Xeon).", "r²SCAN relaxations of forms, paths and saddles in the DFT code, 44 runs (119 to 121 atoms): 14 to 627 s each on one H100.", "r²SCAN single point, with a search for lower electronic states, in the DFT code, 18 runs (119 to 121 atoms): 36 to 173 s each on one H100.", "PBEsol stresses of the perfect crystal, for its lattice, in the DFT code (1 atoms): 4 s on 16 vCPUs (AMD EPYC).", "PBEsol single point, with a search for lower electronic states, in the DFT code, 5 runs (119 to 121 atoms): 22 to 29 s each on one H100.", "RPBE stresses of the perfect crystal, for its lattice, in the DFT code (1 atoms): 5 s on 16 vCPUs (AMD EPYC).", "RPBE single point, with a search for lower electronic states, in the DFT code, 5 runs (119 to 121 atoms): 23 to 67 s each on one H100.", "r²SCAN single point, with a search for lower electronic states, in the DFT code, 7 runs (107 to 120 atoms): 23 to 58 s each on one H200.", "PBEsol single point, with a search for lower electronic states, in the DFT code, 5 runs (107 to 120 atoms): 18 to 21 s each on one H200.", "RPBE single point, with a search for lower electronic states, in the DFT code, 5 runs (107 to 120 atoms): 18 to 30 s each on one H200.", "r²SCAN relaxations of forms, paths and saddles in the DFT code, 8 runs (107 to 108 atoms): 240 to 584 s each on 8 vCPUs (AMD EPYC, Intel Xeon).", "r²SCAN single point, with a search for lower electronic states, in the DFT code (108 atoms): 371 s on 16 vCPUs (AMD EPYC).", "PBEsol single point, with a search for lower electronic states, in the DFT code (108 atoms): 311 s on 8 vCPUs (AMD EPYC).", "RPBE single point, with a search for lower electronic states, in the DFT code (108 atoms): 339 s on 8 vCPUs (AMD EPYC)."]}